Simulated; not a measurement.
{"formula": "SrIn2Bi2", "space_group": "P6_3/mmc", "property": "electron–phonon coupling and superconductivity", "method": {"name": "An attempt at harmonic phonons and their coupling to the electrons by linear response in PBEsol, with spin–orbit coupling, and then at the isotropic Eliashberg equations, with an assumed μ* of 0.13, the conventional value (arXiv:cond-mat/9604124), which we take at the phonons' root mean square energy", "program": "dft"}, "notes": ["The second relaxation and the linear response have no dispersion forces.", "The second relaxation has no spin–orbit coupling.", "It's in PBEsol since we don't run r²SCAN's linear response with spin–orbit coupling."], "caution": "Some of these results are doubtful; see the notes after them.", "values": {"electron_phonon_coupling_lambda": null, "superconducting_temperature_K": null}, "structure": {"cell": {"a": 4.643, "c": 19.035}, "sites": [["Sr", "2a", 0, 0, 0], ["In", "4f", "1/3", "2/3", 0.1766], ["Bi", "4f", "1/3", "2/3", 0.6107]], "relaxed_in": "r²SCAN+rVV10", "starting_structure": "a calculated one, made by putting other elements into a structure from the Materials Project or the Crystallography Open Database and relaxing it with the learned potential PET-OMat"}, "ground_state": {"method": "r²SCAN+rVV10", "program": "dft", "energy_above_hull_meV_per_atom": 0, "magnetic_order": "none"}, "notes_on_the_results": {"notes": ["No value is given. It is a semimetal or a poor metal, with a plasma energy of 1.4 eV in PBEsol, whose few carriers depend too much on the functional and the mesh.", "The run for the linear response has 3.8 times as many states at the Fermi level as the ground state's, so its coupling could be that of another state. Relaxed again, its volume is 0.6% smaller. The run's numbers follow all the same. They may be far off.", "The DFT code relaxed the crystal again in PBEsol, where its volume is 0.6% smaller. Linear response gave its harmonic phonons and their coupling to the electrons, with spin–orbit coupling, on a mesh that stands for a supercell 14 Å wide. The electrons' smearing of 0.4 eV, with which the phonons were calculated, can hide a weak charge-density wave. For the sums over the Fermi surface, the phonons and their coupling were interpolated onto a much denser mesh.", "Coupling: λ = 0.19, with 0.10 states per eV per atom at PBEsol's Fermi level. The phonons that couple have a logarithmic mean of 3.9 meV and a root mean square of 7.5 meV, so λ⟨ω²⟩ = 11 meV². That product goes inversely as the mass of the atoms that move, so it weighs light atoms most, and compares the strength of scattering only between crystals of like masses. The highest phonon is 21.2 meV.", "Phonons under 3.2 meV give half of λ. Phonons this soft may be real, or too soft. In our test, r²SCAN gave Cd such phonons, and over twice its measured λ. By wavevector, the 17% of the zone that couples most strongly gives half. The three lowest of the 30 branches give 51%. By the atoms that move, Sr gives 0.03, In gives 0.07 and Bi gives 0.09.", "Transition: the isotropic Eliashberg equations give none down to 0.1 K with an assumed repulsion of μ* = 0.13, or even 0.10.", "The coupling makes the electrons 1 + λ = 1.19 times as heavy, and with that their heat capacity over the temperature is γ = 1.43 mJ/(mol K²) per formula unit. The bands alone give a plasma energy of E = 1.4 eV and a Fermi speed of v = 0.52 × 10⁶ m/s, in the mean over directions. With no isotropic transition, no gap, penetration depth or coherence length is given.", "With an eighth of the points on the mesh for the Fermi surface, λ comes out 4% lower. The full mesh's density of states is within 3% of the converged one. The phonons' own mesh wasn't refined. The phonons were calculated directly at none of the wavevectors that would double the primitive cell, so an instability there could be missed.", "The remaining notes are on the crystal's structure and ground state.", "The ground state's bands, in r²SCAN+rVV10, touch or overlap only slightly, and that functional can close a real gap.", "Spin–orbit coupling takes the ground state's density of states at the Fermi level from 0.03 to 0.06 per eV per atom."], "on_the_method": {"known_error": "In our tests on 11 heavy superconductors it gave 0.4 to 3.4 times the measured transition temperatures, and typically 0.8 times. Those runs had passed the checks that this one failed."}}, "run_times": {"this_property": ["PBEsol single point (10 atoms, 50 k-points): 7 s on 4 vCPUs (Intel Xeon).", "PBEsol relaxation, 2 runs (10 atoms, 6 steps): 27 s (98 k-points) and 29 s (128 k-points) on 4 vCPUs (Intel Xeon).", "PBEsol relaxation (10 atoms, 363 k-points, 2 steps): 8 s on 16 vCPUs (Intel Xeon).", "PBEsol+SOC DFPT electron–phonon coupling with its ground state, Boltzmann resistivity and Eliashberg equations (10 atoms, 72 k-points, 9-point q-mesh, 1,944-point fine k- and q-mesh): 78 min on 60 vCPUs (Intel Xeon).", "Together these used 78 vCPU-hours."]}}